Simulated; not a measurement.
{"material": "amorphous SiO₂/largely crystalline HfO₂ with an oxide layer of 50% Ce and 50% Sc", "family": "dipole layers between amorphous silica and largely crystalline hafnia", "design": {"dopant": "Sc", "codopant": "Ce", "share": 50}, "added_cations_1e14_per_cm2": {"Ce": 3.63, "Sc": 3.63}, "method": "Learned potentials made this structure. NEP89 quenched the two films, and PET-MAD relaxed them, and then, with every mass set to 25 u, melted the middle of the stack at 5000 K, held it at 3200 K for 4.5 ps, cooled it to 1400 K in 9 ps and then to 100 K, and relaxed it. r²SCAN at 500 eV (PAW, Γ point, dipole correction) then relaxed it for up to 12 steps, towards 0.12 eV/Å. Atoms tagged 0 stayed where the potentials put them, and those tagged 2 moved as one body. The undoped stacks' and crystalline oxides' values were calculated beforehand in the DFT code, with the same PAW files. A threshold shift is the vacuum step of a blank, which is the same stack with a layer of HfO₂, less this stack's.", "check_against_measurements": "This method missed its check: for six elements, differences between mean shifts were 0.32 V off, where 0.25 was allowed and predicting no change gives 0.44. That supports a large change's direction, and not its size. The other quantities are unchecked. No measured shift was compared for Ce. Measured with Sc alone, in other stacks: −0.05 V for a whole film of its oxide, with fixed charge taken out (Adachi et al., ECS Transactions 11(4), 157, 2007).", "limits": "There is no silicon channel, gate metal or fixed charge, and the layer was put at the interface by hand. The potentials have no explicit long-range electrostatics. PET-MAD's energies favour large dipoles more than r²SCAN's do, so it probably exaggerates differences between layers. The slab's free faces can set its gap. The melt's height is fixed by an assumed volume for each oxide, which the added thickness mostly repeats.", "note": "This is one small glass. Its step scatters from glass to glass by 0.6 to 1.2 V, depending on the layer, so only the mean of many is a prediction. A state's shares are as the DFT code divides it among the atoms, and another division would give other shares.", "zero_of_the_shifts": "The blank only adds HfO₂ to HfO₂, which should shift nothing, yet its vacuum step lies 0.26 ± 0.05 V from that of the stack with no layer, for an unknown cause. So the zero of these shifts is unsure by about that much, and those from the blank were mostly more negative than the measured ones.", "threshold_shift_of_all_cells_V": {"mean": -0.417, "standard_error": 0.062, "cells": 126, "mean_from_the_stack_with_no_layer": -0.152}, "r2SCAN": {"vacuum_step_hafnia_less_silica_eV": -2.082, "slab_gap_eV": 1.069, "highest_filled_state_shares": {"O": 0.95, "Si": 0.0, "Hf": 0.05, "Sc": 0.0, "Ce": 0.0}, "lowest_empty_state_shares": {"O": 0.05, "Si": 0.0, "Hf": 0.0, "Sc": 0.0, "Ce": 0.94}, "threshold_shift_V": 0.138, "largest_force_left_eV_per_angstrom": 0.281, "dopants": {"Ce": {"effective_coordination_number": 5.28, "oxygen_bond_angstrom": 2.267, "share_of_its_oxygens_on_Si": 0.45, "share_of_its_oxygens_on_Hf": 0.64}, "Sc": {"effective_coordination_number": 4.8, "oxygen_bond_angstrom": 2.08, "share_of_its_oxygens_on_Si": 0.38, "share_of_its_oxygens_on_Hf": 0.62}}, "Si_O_Si_bridges": 40, "oxygens_on_one_Si": 16, "O_O_bonds": 0}, "structure_from_the_learned_potentials": {"cell_angstrom": [10.5, 10.5, 29.0], "elements": "O O O O O Si Si O Si Si Si Si O O O O O O Si O O O Si O Si Si O Si Si O O O O O O Si O O O O Si O O O O Si Si Si O O O Si Si Si O O O O O O O Si O O O Si O O Si Si O O Hf Hf O Hf Hf O Hf O O O O O Hf O O O O Hf O O Hf Hf Hf Hf Hf O Hf O O Hf Hf O O O O O O O O Hf O O Hf O Hf O O O O O Hf O O Hf O O O O O Hf O O O O Hf O Hf O O O Hf O O Sc O Sc Ce Ce O Ce O Ce O O O O Sc O O O Sc O O O", "tags": "1110001010101101001111000100110001011100111010110101001111011100011100002121211222111211111221211111222121112222222222212111111221222111211212221111111111111111111111", "positions_angstrom": [[7.656, 0.597, 9.91], [1.196, 8.198, 9.637], [7.584, 7.494, 12.127], [3.056, 2.138, 5.209], [9.836, 2.84, 7.501], [6.588, 8.017, 8.458], [7.437, 6.452, 10.87], [6.633, 6.939, 7.254], [2.767, 8.228, 9.247], [5.746, 5.693, 6.766], [5.96, 3.579, 11.295], [9.728, 3.36, 5.947], [9.603, 9.451, 10.284], [4.819, 2.463, 14.886], [7.892, 8.933, 8.304], [1.279, 2.716, 11.953], [4.562, 0.267, 6.376], [6.863, 2.815, 7.441], [3.974, 7.228, 15.44], [9.449, 1.659, 11.595], [6.81, 4.988, 11.225], [6.458, 7.256, 9.858], [1.737, 2.535, 6.042], [1.404, 1.349, 7.118], [3.181, 6.99, 6.622], [10.225, 5.354, 9.863], [0.522, 5.616, 8.45], [4.098, 9.515, 7.242], [0.524, 8.984, 10.898], [7.44, 8.929, 14.372], [2.936, 9.624, 8.394], [5.341, 8.984, 8.132], [10.031, 4.957, 6.072], [1.444, 10.133, 11.548], [1.696, 6.51, 6.22], [0.114, 2.548, 10.855], [5.54, 9.235, 12.428], [2.114, 6.097, 13.138], [3.284, 7.019, 8.256], [5.412, 4.876, 8.127], [6.407, 2.313, 15.134], [0.623, 1.676, 9.576], [3.583, 8.113, 10.63], [1.871, 3.975, 6.811], [6.904, 2.333, 11.8], [6.883, 3.196, 5.847], [0.62, 6.378, 12.528], [7.713, 3.412, 16.794], [3.531, 8.483, 6.12], [2.779, 8.376, 15.432], [0.426, 2.668, 5.086], [7.066, 8.917, 12.791], [5.512, 3.273, 8.242], [0.095, 1.511, 8.074], [8.861, 6.226, 10.083], [4.686, 3.836, 12.288], [9.856, 3.804, 10.155], [6.798, 2.014, 16.774], [6.562, 4.777, 5.717], [7.314, 1.306, 14.348], [7.968, 10.261, 12.362], [8.662, 10.073, 9.124], [9.449, 0.382, 7.976], [4.343, 6.039, 6.041], [8.344, 2.953, 5.239], [7.921, 1.125, 11.431], [5.485, 3.024, 9.828], [4.506, 7.156, 13.911], [0.892, 5.282, 6.912], [4.426, 1.811, 6.0], [4.299, 2.592, 7.423], [5.72, 2.302, 5.151], [7.492, 1.753, 23.484], [0.57, 7.25, 19.004], [2.239, 0.609, 23.903], [2.188, 0.146, 18.664], [3.991, 1.76, 23.483], [5.765, 9.447, 20.215], [0.532, 3.348, 19.605], [2.236, 5.863, 23.911], [0.489, 3.013, 21.904], [9.239, 8.303, 23.852], [5.82, 7.07, 19.183], [3.436, 5.713, 15.808], [4.14, 3.262, 19.704], [5.744, 0.609, 23.906], [0.58, 9.216, 18.156], [4.091, 4.547, 18.11], [2.296, 3.967, 20.294], [2.159, 5.081, 17.377], [1.547, 3.139, 17.752], [0.487, 5.538, 22.096], [3.987, 7.013, 23.481], [0.844, 9.021, 16.005], [9.24, 9.67, 22.374], [3.595, 0.846, 15.308], [9.372, 0.131, 18.515], [5.753, 4.38, 20.314], [0.538, 2.398, 15.985], [8.998, 9.62, 20.23], [9.237, 5.861, 23.914], [0.488, 1.756, 23.484], [5.74, 9.674, 22.378], [3.85, 9.426, 18.258], [5.739, 5.865, 23.91], [7.642, 6.308, 16.549], [9.486, 8.135, 15.871], [1.019, 4.486, 15.687], [7.492, 0.288, 22.086], [5.738, 3.051, 23.858], [9.24, 3.048, 23.866], [2.238, 9.677, 22.374], [2.236, 8.304, 23.847], [0.488, 8.264, 21.894], [7.49, 7.01, 23.483], [0.488, 0.291, 22.088], [9.239, 4.42, 22.391], [7.498, 3.011, 21.905], [5.735, 8.305, 23.853], [9.113, 7.067, 19.338], [3.99, 8.265, 21.894], [1.941, 0.43, 16.535], [7.405, 3.189, 19.854], [0.532, 5.229, 18.702], [2.372, 9.475, 20.283], [7.561, 8.177, 19.778], [3.16, 0.13, 13.567], [7.494, 8.26, 21.896], [3.988, 5.537, 22.098], [5.774, 1.935, 19.764], [3.992, 0.291, 22.09], [5.739, 4.425, 22.388], [2.241, 3.05, 23.858], [5.254, 7.445, 16.449], [9.231, 4.003, 20.265], [0.415, 9.868, 14.268], [0.487, 7.012, 23.48], [0.967, 6.934, 16.963], [4.017, 8.145, 19.76], [9.238, 0.604, 23.904], [0.484, 1.267, 19.21], [7.491, 5.537, 22.097], [2.236, 4.424, 22.387], [3.991, 3.013, 21.901], [5.148, 0.06, 16.249], [1.247, 0.971, 13.099], [3.574, 1.564, 18.708], [7.317, 8.203, 16.188], [3.131, 4.249, 13.703], [9.69, 5.895, 15.734], [8.225, 1.653, 18.898], [5.672, 0.363, 18.281], [9.738, 0.488, 16.514], [3.508, 8.608, 12.65], [0.724, 5.657, 11.085], [10.194, 1.84, 14.28], [7.075, 3.85, 15.326], [7.145, 4.233, 18.068], [8.993, 0.231, 14.544], [10.004, 5.932, 13.615], [9.313, 3.454, 16.701], [2.62, 6.845, 19.136], [5.769, 5.795, 17.661], [0.39, 7.942, 12.156], [2.227, 2.35, 14.705], [7.593, 9.328, 17.983]]}, "structure_after_r2SCAN": {"cell_angstrom": [10.5, 10.5, 29.0], "elements": "O O O O O Si Si O Si Si Si Si O O O O O O Si O O O Si O Si Si O Si Si O O O O O O Si O O O O Si O O O O Si Si Si O O O Si Si Si O O O O O O O Si O O O Si O O Si Si O O Hf Hf O Hf Hf O Hf O O O O O Hf O O O O Hf O O Hf Hf Hf Hf Hf O Hf O O Hf Hf O O O O O O O O Hf O O Hf O Hf O O O O O Hf O O Hf O O O O O Hf O O O O Hf O Hf O O O Hf O O Sc O Sc Ce Ce O Ce O Ce O O O O Sc O O O Sc O O O", "tags": "1110001010101101001111000100110001011100111010110101001111011100011100002121211222111211111221211111222121112222222222212111111221222111211212221111111111111111111111", "positions_angstrom": [[7.692, 0.664, 9.87], [1.264, 8.117, 9.702], [7.708, 7.375, 12.133], [3.056, 2.138, 5.209], [9.836, 2.84, 7.501], [6.588, 8.017, 8.458], [7.497, 6.405, 10.837], [6.633, 6.939, 7.254], [2.809, 8.23, 9.254], [5.746, 5.693, 6.766], [6.004, 3.551, 11.276], [9.728, 3.36, 5.947], [9.656, 9.48, 10.229], [5.493, 2.295, 14.734], [7.892, 8.933, 8.304], [1.384, 2.63, 11.869], [4.562, 0.267, 6.376], [6.863, 2.815, 7.441], [4.559, 7.07, 15.304], [9.455, 1.643, 11.644], [6.862, 4.944, 11.188], [6.505, 7.256, 9.873], [1.737, 2.535, 6.042], [1.404, 1.349, 7.118], [3.181, 6.99, 6.622], [10.281, 5.322, 9.875], [0.522, 5.616, 8.45], [4.098, 9.515, 7.242], [0.526, 8.958, 10.882], [8.031, 8.868, 14.317], [2.936, 9.624, 8.394], [5.341, 8.984, 8.132], [10.031, 4.957, 6.072], [1.531, 10.043, 11.518], [1.696, 6.51, 6.22], [0.136, 2.485, 10.872], [5.69, 8.926, 12.895], [2.197, 6.391, 13.094], [3.284, 7.019, 8.256], [5.412, 4.876, 8.127], [7.066, 2.186, 14.994], [0.608, 1.622, 9.581], [3.698, 8.163, 10.61], [1.871, 3.975, 6.811], [6.893, 2.292, 11.834], [6.883, 3.196, 5.847], [0.659, 6.436, 12.502], [8.363, 3.21, 16.706], [3.531, 8.483, 6.12], [3.435, 8.276, 15.291], [0.426, 2.668, 5.086], [7.303, 8.795, 12.851], [5.512, 3.273, 8.242], [0.095, 1.511, 8.074], [8.909, 6.182, 10.053], [4.736, 3.858, 12.282], [9.92, 3.782, 10.202], [7.478, 1.801, 16.625], [6.562, 4.777, 5.717], [8.022, 1.242, 14.187], [7.899, 10.148, 12.17], [8.66, 10.088, 9.11], [9.449, 0.382, 7.976], [4.343, 6.039, 6.041], [8.344, 2.953, 5.239], [7.937, 1.1, 11.43], [5.492, 3.007, 9.83], [4.692, 6.581, 13.738], [0.892, 5.282, 6.912], [4.426, 1.811, 6.0], [4.299, 2.592, 7.423], [5.72, 2.302, 5.151], [8.164, 1.538, 23.379], [1.223, 7.158, 19.01], [2.911, 0.395, 23.799], [2.85, -0.033, 18.558], [4.664, 1.545, 23.379], [6.414, 9.239, 20.109], [1.182, 3.178, 19.536], [2.908, 5.648, 23.807], [1.161, 2.798, 21.8], [9.911, 8.088, 23.748], [6.474, 6.917, 18.979], [3.988, 5.635, 15.873], [4.819, 3.07, 19.617], [6.416, 0.394, 23.802], [1.234, 9.082, 18.094], [4.778, 4.352, 18.022], [2.971, 3.792, 20.178], [2.84, 4.989, 17.476], [2.165, 3.043, 17.675], [1.159, 5.324, 21.992], [4.659, 6.798, 23.376], [1.436, 8.911, 15.941], [9.912, 9.456, 22.27], [4.183, 0.784, 15.087], [10.032, -0.021, 18.436], [6.423, 4.195, 20.222], [1.227, 2.279, 15.91], [9.653, 9.441, 20.126], [9.909, 5.646, 23.809], [1.161, 1.541, 23.38], [6.413, 9.459, 22.274], [4.491, 9.23, 18.146], [6.411, 5.65, 23.806], [8.269, 6.164, 16.536], [10.086, 7.998, 15.828], [1.687, 4.414, 15.574], [8.164, 0.073, 21.981], [6.411, 2.837, 23.754], [9.912, 2.833, 23.762], [2.91, 9.462, 22.27], [2.908, 8.089, 23.742], [1.16, 8.05, 21.79], [8.162, 6.795, 23.379], [1.16, 0.076, 21.984], [9.911, 4.205, 22.287], [8.171, 2.796, 21.8], [6.408, 8.091, 23.748], [9.763, 6.941, 19.164], [4.662, 8.05, 21.79], [2.582, 0.343, 16.425], [8.073, 3.023, 19.753], [1.181, 5.124, 18.723], [3.01, 9.233, 20.166], [8.194, 8.019, 19.66], [3.595, 0.066, 13.386], [8.166, 8.045, 21.792], [4.66, 5.323, 21.993], [6.46, 1.754, 19.618], [4.665, 0.076, 21.986], [6.411, 4.211, 22.284], [2.913, 2.836, 23.754], [5.93, 7.284, 16.144], [9.888, 3.84, 20.179], [1.035, 9.681, 14.192], [1.16, 6.797, 23.376], [1.586, 6.823, 16.942], [4.687, 7.962, 19.651], [9.91, 0.39, 23.8], [1.166, 1.102, 19.117], [8.163, 5.322, 21.993], [2.908, 4.209, 22.283], [4.663, 2.798, 21.797], [5.67, -0.043, 16.144], [1.746, 0.957, 12.949], [4.213, 1.385, 18.646], [7.975, 8.063, 16.113], [3.4, 4.556, 13.765], [10.318, 5.758, 15.806], [8.947, 1.551, 18.743], [6.292, 0.19, 18.121], [10.401, 0.246, 16.428], [3.639, 8.436, 12.666], [0.793, 5.656, 11.097], [10.814, 1.673, 14.26], [7.693, 3.722, 15.28], [7.778, 4.044, 17.962], [9.618, 0.07, 14.503], [10.23, 5.808, 13.671], [9.965, 3.294, 16.608], [3.317, 6.626, 18.979], [6.432, 5.617, 17.477], [0.176, 7.936, 12.115], [2.845, 2.334, 14.61], [8.214, 9.2, 17.888]]}, "run_times": ["melt and quench of 2 cells with the learned potential PET-MAD, 64 runs (166 atoms): 2,159 to 4,455 s each on 4 vCPUs (AMD EPYC, Intel Xeon).", "r²SCAN relaxation, 127 runs (166 atoms): 387 to 5,953 s each on 16 vCPUs (AMD EPYC, Intel Xeon).", "HSE06 single point, 4 runs (166 atoms): 468 to 1,099 s each on 16 vCPUs (AMD EPYC, Intel Xeon)."]}